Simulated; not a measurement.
{"material": "amorphous Si₈₃Ta₁₇ oxynitride with 5% N", "family": "silicate, aluminate and oxynitride glasses", "design": {"Al": 0, "Mg": 0, "Sr": 0, "La": 0, "Y": 0, "Sc": 0, "Ta": 17, "Ti": 0, "nitrogen": 5}, "nominal_atomic_percent": {"Si": 27.36, "Ta": 5.6, "O": 63.69, "N": 3.35}, "method": "A learned potential (a NEP fitted to r²SCAN) cooled 16 melts of about 400 atoms from 4028 K at 7 K/ps in LAMMPS. Anions were kept from pairing in the melts, and any percentage of N in the name is of the anions. The densities and neighbours are the potential's, at 300 K, over the 16 that stayed amorphous. The mean coordination counts the anions around a cation, which lie within 2.1 Å of Si and 2.6 Å of Ta, or 0.1 Å more for nitrogen. The neighbours are counted in the same way. The rest are means over small cells, which the potential quenched faster. r²SCAN in the DFT code relaxed the atoms without spin, in a cell whose volume the potential had set, and HSE06 was run on the result. A gap lies between a cell's highest filled and lowest empty levels at Γ, so tail and defect states count. The formation energy is from the elements' crystals and O₂ and N₂ molecules, with no correction. The quench is many orders of magnitude faster than any real melt's, and the glass has no hydrogen or pores, so a deposited film may be denser or lighter. This composition may crystallise, unmix or lose nitrogen when it is really melted.", "check_against_measurements": {"summary": "This method's density was compared with 56 measurements on bulk silicate, aluminate and oxynitride glasses, of which 23 were new after the potential's last refit. It was 4% low on average and 11% low at worst, in the only glass with Ta, and a change between two glasses was off by 3.7% (root mean square). Only one glass had Ti, and every one with nitrogen also had Mg, Sr, Sc, Y or La. The number density is the same quantity over the known mean mass, so it has the same errors. No deposited film was compared, and nor was any gap, formation energy or coordination number.", "properties": {"density": {"bar": "met", "least_change_taken_as_resolved": "8%"}, "number density": {"bar": "met", "least_change_taken_as_resolved": "8%"}}}, "density_g_per_cm3": {"mean": 3.086, "standard_error": 0.013}, "atoms_per_nm3": {"mean": 65.247, "standard_error": 0.259}, "mean_coordination": {"mean": 4.159, "standard_error": 0.003}, "formation_energy_ev_per_atom": {"mean": -2.797, "standard_error": 0.014}, "r2scan_gap_ev": {"mean": 2.993, "standard_error": 0.274}, "hse06_gap_ev": {"mean": 4.062, "standard_error": 0.253}, "each_glass_density_g_per_cm3": [3.04, 3.085, 3.182, 3.106, 3.095, 3.065, 3.13, 3.018, 3.108, 3.1, 3.032, 3.11, 3.1, 3.048, 3.16, 2.996], "neighbours": {"Si": {"O": {"number": 3.776, "distance_angstrom": 1.626}, "N": {"number": 0.226, "distance_angstrom": 1.72}}, "Ta": {"O": {"number": 4.423, "distance_angstrom": 1.944}, "N": {"number": 0.499, "distance_angstrom": 1.972}}}, "small_cells": {"asked": 6, "relaxed": 6, "with_hse06": 6, "whose_relaxation_ended_early": 0, "with_crystalline_order": 0}, "run_times": ["a learned potential's quench at 7 K/ps in LAMMPS, 4 melts to a run, 4 runs (400 to 401 atoms): 3,782 to 4,994 s each on 4 vCPUs (AMD EPYC).", "a learned potential's quench of 6 small cells in LAMMPS (82 atoms): 264 s on 4 vCPUs (AMD EPYC).", "r²SCAN relaxation, 6 runs (79 to 82 atoms): 43 to 122 s each on 16 vCPUs (AMD EPYC, Intel Xeon).", "r²SCAN single point, 6 runs (79 to 82 atoms): 6 to 11 s each on 16 vCPUs (AMD EPYC).", "HSE06 single point, 6 runs (79 to 82 atoms): 15 to 27 s each on 16 vCPUs (AMD EPYC)."]}